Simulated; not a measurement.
{"film": "amorphous In–Ga oxide (In:Ga = 1:1)", "defect": "an added water molecule", "method": "Plane-wave PAW DFT in our DFT code, at the one k-point (¼, ¼, ¼) and at the film's own fixed lattice. r²SCAN found the structures, with the middle of a smooth cutoff at 330 eV in the searches and then at 540 eV. HSE06, DD-PBE0 and HISS are single points at those structures, at 510 eV. DD-PBE0 has 1/ε∞ = 0.275 of exact exchange, by the film's calculated ε∞, and HISS is a double range-separated hybrid. An even number of electrons was relaxed without spin, and then tested for a lower magnetic state in r²SCAN, but not in the hybrids. \"HSE06, relaxed\" is no single point, but has each structure converged again in HSE06. At each charge DFT relaxed starting structures about the site. Where a first round of those gave a form of the wanted sort, with an even number of electrons, a learned potential proposed more. The lowest form of that sort was taken, which needn't be the lowest in the cell. Where hops were searched, it then settled, step by step, into any lower minimum that it reaches with its charge kept, either over less than 0.2 eV or, if that minimum is no hop away, by a way no higher than its lowest hop. The film wasn't annealed about it. Only the neutral molecule was searched, whole or split into two hydroxyls. For those, each H in turn was also tried on every O within 6 Å of the chosen one, so they needn't be neighbours. The first starts lay within about 3.5 Å of the chosen O, and were followed wherever they relaxed to. No dispersion correction was added, which would lower a molecule's energy in the film. Its turning and rattling are treated as harmonic vibrations, which is crude in a wide void. A formation energy counts from the free molecule at rest. A site that has no such form, as one that traps nothing, has no value. Two sites that lead to one form count once. Each quantity is over the sites that have it in all the methods shown, if there are at least four, and a method that lacks over a fifth of its sites isn't shown. Any groups are by the metals about the defect's anion, or for a level or a filling about the O that was taken out.", "film's_making": "The film is modelled by 8 cubic, periodic and stoichiometric cells of 180 atoms, with no surface and no hydrogen of their own. A learned potential cooled each from a melt, at 10 K/ps from 1,900 to 700 K, at no pressure. r²SCAN relaxed the cells to zero pressure, though a cube keeps a shear stress of about 1 GPa, and aged them: it put a vacancy (neutral, and +2) or a proton at each O, or a hydride beside each metal atom, relaxed, undid that and relaxed again, and kept any form that was over 0.04 eV lower with no O–O or metal–metal bond. A wider search can still find lower ones. A sputtered or ALD film isn't made so, and its structure may differ.", "known_errors": {"levels": "At 30 sites of ten such defects in three compositions, r²SCAN's search was repeated with up to twice the starts and other random shakes. Of their 55 forms, 51 kept their energy within 0.05 eV. The other four differed by 0.3 to 0.5 eV (20 to 35% of r²SCAN's mean gap), two each way, so a search can miss a lower form. In cells four times as large, relaxed again in r²SCAN at the lower cutoff and with no new search, 55 formation energies moved by 0.13 eV, and 39 levels by 0.12 (root mean squares; both about 9% of that gap). Those of charged added O, of two holes and of two trapped electrons moved by up to 0.5. At the same structures, 16 r²SCAN levels differed in VASP by 0.04 eV, and 47 formation energies by 0.08 (root mean squares; 3 and 6% of that gap)."}, "lab_check": {"levels": "No energy or level of this defect in an amorphous film was compared with a measurement, so those and their trends with composition are unchecked. In crystals, the enthalpies of making Zn(OH)₂, GaOOH and In(OH)₃ from their metals' oxides and water vapour were compared with measured ones, at 298 K and with r²SCAN's harmonic modes. HSE06's were 20% off (0.14 eV for each H₂O; a root mean square), within our bar of 0.2 eV, DD-PBE0's 19%, HISS's 18% and r²SCAN's 6%. HSE06's changes between metals were off by 97% of the measured changes (0.2 eV), which misses our bar of 50%, mostly as it binds GaOOH's water too weakly. The other hybrids' were about as far off, and r²SCAN's by 25%."}, "density_g/cm³": 6.02, "sites": "8 in 8 cells, each an O that was chosen beside its cell's widest void", "of_which_are_in_a_lower_form_of_their_cell,_to_which_the_defect_led,_and_needn't_be_typical": 1, "mean_gap_eV": {"r²SCAN": 1.6, "HSE06": 2.65, "DD-PBE0": 3.59, "HISS": 3.63, "HSE06, relaxed": 2.71}, "the formation energy at charge 0, as two hydroxyls, in eV": {"sites": 8, "mean": {"r²SCAN": -1.04, "HSE06": -0.7, "DD-PBE0": -0.74, "HISS": -0.85, "HSE06, relaxed": -0.7}, "standard_deviation": {"r²SCAN": 0.21, "HSE06": 0.22, "DD-PBE0": 0.22, "HISS": 0.25, "HSE06, relaxed": 0.23}, "least": {"r²SCAN": -1.44, "HSE06": -1.11, "DD-PBE0": -1.15, "HISS": -1.29, "HSE06, relaxed": -1.13}, "most": {"r²SCAN": -0.73, "HSE06": -0.4, "DD-PBE0": -0.45, "HISS": -0.55, "HSE06, relaxed": -0.39}}, "the formation energy at charge 0, as a whole molecule, in eV": {"sites": 8, "mean": {"r²SCAN": -0.67, "HSE06": -0.35, "DD-PBE0": -0.37, "HISS": -0.45, "HSE06, relaxed": -0.35}, "standard_deviation": {"r²SCAN": 0.29, "HSE06": 0.29, "DD-PBE0": 0.29, "HISS": 0.31, "HSE06, relaxed": 0.29}, "least": {"r²SCAN": -0.99, "HSE06": -0.65, "DD-PBE0": -0.69, "HISS": -0.83, "HSE06, relaxed": -0.64}, "most": {"r²SCAN": -0.13, "HSE06": 0.19, "DD-PBE0": 0.16, "HISS": 0.08, "HSE06, relaxed": 0.19}}, "the energy of the lowest two hydroxyls over the lowest whole molecule's, in eV": {"sites": 8, "mean": {"r²SCAN": -0.37, "HSE06": -0.35, "DD-PBE0": -0.36, "HISS": -0.4, "HSE06, relaxed": -0.35}, "standard_deviation": {"r²SCAN": 0.21, "HSE06": 0.21, "DD-PBE0": 0.22, "HSE06, relaxed": 0.21}, "least": {"r²SCAN": -0.61, "HSE06": -0.59, "DD-PBE0": -0.61, "HISS": -0.7, "HSE06, relaxed": -0.58}, "most": {"r²SCAN": -0.08, "HSE06": -0.06, "DD-PBE0": -0.06, "HISS": 0.03, "HSE06, relaxed": -0.06}}}